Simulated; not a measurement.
{"formula": "AgPdAs2O7", "space_group": "C2", "property": "refractive index and optical absorption", "method": {"name": "r²SCAN by independent particles, moved to HSE06's gap, without excitons, local fields, phonons or spin–orbit coupling", "program": "dft", "known_error": "We have no test on magnets, and in our tests on 54 other crystals with direct gaps over 1.2 eV, it missed the refractive index measured below the gap by 3% on average."}, "notes": ["The onsets share the error of HSE06's gap. In our one test on a magnet of a 4d or 5d metal HSE06's gap was about 2 eV wider than the measured one, and in 44 magnetic insulators of 3d metals it missed by 0.7 eV on average.", "The remaining notes are on the crystal's structure and ground state.", "r²SCAN can choose the wrong magnetic order, or give one to a crystal that really has none."], "caution": "Some of these results are doubtful; see the notes after them.", "values": {"refractive_index_at_long_wavelengths": 2.53, "electronic_permittivity": 6.39, "refractive_index_at_589_nm": 2.81, "refractive_index_at_589_nm_by_polarisation": {"at 3° from c": 2.55, "along b": 2.73, "nearly perpendicular to the bc plane": 3.11}, "birefringence_at_long_wavelengths": 0.339, "birefringence_at_589_nm": 0.561, "abbe_number": null, "onset_of_direct_absorption_at_1_per_μm_eV": 1.47, "onset_above_band_gap_eV": 0.09, "onset_of_direct_absorption_at_10_per_μm_eV": 1.55, "direct_absorption_at_589_nm_per_μm": 19, "efficiency_of_an_ideal_solar_cell_0.5_μm_thick_by_direct_absorption_percent": 29.9}, "structure": {"cell": {"a": 6.909, "b": 8.795, "c": 4.739, "beta": 98.82}, "sites": [["Ag", "2a", 0, 0, 0], ["Pd", "2a", 0, 0.6092, 0], ["As", "4c", 0.222, 0.272, 0.417], ["O", "2b", 0, 0.1992, 0.5], ["O", "4c", 0.1263, 0.7872, 0.2697], ["O", "4c", 0.1935, 0.4344, 0.2375], ["O", "4c", 0.2256, 0.6163, 0.7777]], "relaxed_in": "r²SCAN", "starting_structure": "a calculated one from the Open Quantum Materials Database"}, "ground_state": {"method": "r²SCAN", "program": "dft", "energy_above_hull_meV_per_atom": 60, "magnetic_order": "antiferromagnetic"}, "notes_on_the_results": {"notes": ["Every transition is moved up by 0.95 eV, which makes the least direct gap 1.46 eV, as in HSE06. The band gap in HSE06 is 1.38 eV, and without phonons nothing is absorbed between the two.", "The transition across r²SCAN's least direct gap is weak: its Kane energy 2|p|²/m is 0.06 eV, as a mean over polarisations. No transition at that point up to 3.0 eV higher has a mean Kane energy of 1 eV. But absorption is strong just above that gap, so the transition across the least direct gap doesn't describe the edge.", "The polarisations' onsets lie close together: their spread, from where one reaches 1 per μm to where all do, is 0.07 eV.", "Up to 8 eV, the mean ε₂, smoothed, has peaks of 5.3 at 1.7 eV, 6.4 at 2.3 eV and 3.4 at 6.3 eV.", "Light of 589 nm lies above the direct gap, so the index there is the real part of a complex one, which we haven't tested and which can change fast with the wavelength. The mean index doesn't rise from 656 nm to 486, where it is 2.48 and 2.04, so it has no Abbe number.", "Sunlight (AM1.5G) offers 33.8 mA/cm² above the band gap of 1.38 eV, of which a film 500 nm thick on a mirror, with no reflection at its front, absorbs 30.2 by direct transitions. With only the radiative loss of a perfect absorber with that gap, a film's efficiency would be 29.9%. That is as uncertain as the absorption near the edge.", "The shift exceeds the gap that it corrects, so the strength of the absorption near the edge is uncertain. Where that absorption is strong, the index is uncertain too, even at long wavelengths. In a magnet one shift for all transitions is crude, and those within an ion's own shell, which colour many such crystals, are missing.", "HSE06 can hold up moments and open a false gap in a compound of a 4d or 5d metal that is really a metal, as many ruthenates and molybdates are.", "The remaining notes are on the crystal's structure and ground state.", "Without a U, the gap in r²SCAN of a compound with moments on an open d shell can be several times too narrow."]}, "run_times": {"this_property": ["HSE06 single point with band energies (22 atoms, 30 k-points, bands at 6 k-points, spin-polarised): 2.3 min on 16 vCPUs (AMD EPYC).", "r²SCAN single point with independent-particle optics, 2 runs (22 atoms, 360 k-points, spin-polarised): 3.5 min (1 k-point for the optics, 39 empty bands) and 38 min (73 empty bands) on 16 vCPUs (AMD EPYC).", "Together these used 12 vCPU-hours."]}}